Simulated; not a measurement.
{"formula": "AgGaTe2", "space_group": "P-4m2", "property": "lattice thermal conductivity", "of": {"temperature_K": 300}, "method": {"name": "the phonons' Boltzmann equation with three-phonon, four-phonon and isotope scattering but none by electrons, and wave-like tunnelling between branches, on forces from r²SCAN+rVV10", "program": "The DFT code, phono3py 4.13 and FourPhonon 1.3, with our own scripts for the force constants", "known_error": "In our test of r²SCAN near 300 K on 44 crystals that are bonded in three dimensions, it lay typically 13% above single crystals' measured values and 50% above polycrystals', and one in ten was off by a factor of 2. None of those was a metal or a magnet, or held hydrogen."}, "notes": ["The crystal is taken as perfectly ordered, and any mixing of its elements on one kind of site, as in a solid solution, would usually lower the conductivity, and greatly if their masses differ widely.", "The conductivity is a mean over directions, for the perfect lattice as it is at 0 K, whether or not that survives to this temperature.", "The force constants were fitted to the forces in 128 randomly displaced supercells, without the long-range forces of Born charges, which need a gap.", "The strongest bonds set the cubic forces' share, which says little of a loosely held atom.", "The carriers' medians are weighted by the heat that each mode carries, and that of the free path needn't be the product of the other two. These medians follow whichever modes still carry the heat, so more scattering can raise them.", "Branches are counted from the lowest at each wavevector.", "The phonons' mesh has 3,971 wavevectors, and a listed mode's share of the heat is that of all its equivalent wavevectors together. The modes nearest Γ also stand for the longer waves that the mesh misses, so their shares, and those of the lowest frequencies, depend on the mesh. The four-phonon rates are sampled at random, so the lifetime and share of a mode that is scattered mostly that way can be far off.", "Tunnelling between branches is in the conductivity, and is left out of the shares of the heat and of the medians.", "The grains' walls are taken to scatter every phonon. The values by axis within one grain have the bulk crystal's tunnelling.", "The heat capacity and the diffusivity too are the vibrations' alone.", "The supercells' electrons are smeared by 0.2 eV, which weakens any anomaly that comes from the Fermi surface.", "Wavevectors q are in the reciprocal axes of the conventional cell.", "The values leave out spin–orbit coupling.", "The remaining notes are on the crystal's structure and ground state.", "r²SCAN+rVV10 puts Cu's and Ag's filled d levels too high, so such a compound's gap is typically 0.6 to 1.1 eV too narrow, and can close."], "structure": {"cell": {"a": 4.306, "c": 6.51}, "sites": [["Ag", "1a", 0, 0, 0], ["Ga", "1c", 0.5, 0.5, 0.5], ["Te", "2g", 0, 0.5, 0.262]], "relaxed_in": "r²SCAN+rVV10", "starting_structure": "a calculated one from the Materials Project"}, "values": {"conductivity_W_per_m_K": 2.2, "conductivity_by_axis_W_per_m_K": {"a": 2.5, "b": 2.5, "c": 1.6}, "isotopically_pure_conductivity_W_per_m_K": 2.2, "conductivity_in_100_nm_grains_W_per_m_K": 1.6, "conductivity_by_axis_within_one_100_nm_grain_W_per_m_K": {"a": 1.9, "b": 1.9, "c": 1.0}, "frequency_below_which_heat_is_carried_in_100_nm_grains_cm-1": {"50%": 43, "90%": 89}, "percent_of_heat_by_the_lowest_three_branches_in_100_nm_grains": 57, "lattice_thermal_diffusivity_mm2_per_s": 1.7, "isochoric_heat_capacity_MJ_per_m3_K": 1.33, "heat_carriers": {"median_free_path_nm": 16, "median_speed_km_per_s": 1.5, "median_lifetime_ps": 11, "percent_of_heat_capacity_that_carries_half_the_heat": 2.7}, "frequency_below_which_heat_is_carried_cm-1": {"50%": 34, "90%": 77}, "percent_of_heat_by_frequency_cm-1": {"0 to 20": 29, "20 to 40": 29, "40 to 60": 24, "60 to 80": 9, "80 to 100": 4, "100 to 120": 2, "over 120": 4}, "percent_of_heat_by_branch": {"1": 17, "2": 29, "3": 22, "4": 13, "5": 15, "6": 1, "7 to 12": 3}, "modes_that_carry_the_most_heat": [{"branch": 2, "at": "q = (1/19, 0, 0)", "equivalent_wavevectors": 4, "frequency_cm-1": 7, "speed_km_per_s": 1.8, "lifetime_ps": 340, "percent_of_heat": 3.1}, {"branch": 3, "at": "q = (1/19, 0, 0)", "equivalent_wavevectors": 4, "frequency_cm-1": 14, "speed_km_per_s": 3.4, "lifetime_ps": 86, "percent_of_heat": 2.7}, {"branch": 1, "at": "q = (1/19, 0, 0)", "equivalent_wavevectors": 4, "frequency_cm-1": 5, "speed_km_per_s": 1.1, "lifetime_ps": 620, "percent_of_heat": 2.3}, {"branch": 2, "at": "q = (1/19, 0, 1/11)", "equivalent_wavevectors": 8, "frequency_cm-1": 9, "speed_km_per_s": 1.5, "lifetime_ps": 170, "percent_of_heat": 2.1}, {"branch": 3, "at": "q = (1/19, 0, 1/11)", "equivalent_wavevectors": 8, "frequency_cm-1": 22, "speed_km_per_s": 3.3, "lifetime_ps": 34, "percent_of_heat": 1.9}, {"branch": 1, "at": "q = (1/19, 0, 1/11)", "equivalent_wavevectors": 8, "frequency_cm-1": 9, "speed_km_per_s": 1.4, "lifetime_ps": 180, "percent_of_heat": 1.9}, {"branch": 3, "at": "q = (1/19, 1/19, 0)", "equivalent_wavevectors": 4, "frequency_cm-1": 18, "speed_km_per_s": 3.1, "lifetime_ps": 65, "percent_of_heat": 1.5}, {"branch": 3, "at": "q = (0, 0, 1/11)", "equivalent_wavevectors": 2, "frequency_cm-1": 16, "speed_km_per_s": 3.4, "lifetime_ps": 68, "percent_of_heat": 1.3}], "heat_capacity_weighted_anharmonic_linewidth_percent_of_frequency": 3.7, "cubic_forces_at_classical_thermal_displacements_percent_of_harmonic": 22, "four_phonon_percent_of_heat_carrying_phonons_scattering": 27, "tunnelling_percent_of_conductivity": 3}, "measured": ["Measured on AgGaTe2 (chalcopyrite, I-42d): thermal conductivity 1 W/(m K) (300 K)."], "ground_state": {"method": "r²SCAN+rVV10", "program": "dft", "energy_above_hull_meV_per_atom": 32, "magnetic_order": "none"}, "notes_on_the_results": {"notes": ["In r²SCAN+rVV10 the crystal has no gap, or one of under 0.1 eV. Heat that electrons carry, which is most of a good metal's, is left out, and so is their scattering of phonons. In our test, InAs, InSb and black phosphorus, whose calculated gaps are under 0.1 eV, came within 13% of their measured conductivities. Cu, TiC and θ-TaN came within 15% of the lattice's part in published calculations that have that scattering, but W was 4 times as high. Al was about 2 to 3.5 times as high as published even without it. TiN, HfN, TaC and NbC, which were checked for their high values, were 4 to 9 times as high as published lattice parts.", "The conductivity would be 39% higher without four-phonon scattering, and 2% lower in the relaxation-time approximation.", "Our own correction for the longest sound waves, which phono3py's mesh samples poorly, gives 9% of the conductivity.", "Tunnelling isn't calculated again for the mean values without four-phonon scattering, with one isotope of each element and in grains, but is held at 0.06 W/(m K).", "By the fitted force constants, the lowest optical mode at Γ is 33 cm⁻¹, moving the atoms mostly perpendicular to c, with 46% of its kinetic energy on Te, 33% on Ag and 21% on Ga; and the lowest mode of the waves that double the cell, at M, is 20 cm⁻¹, with 59% of its kinetic energy on Ag and 41% on Te. Under 40 cm⁻¹ the fit can be off by tens of cm⁻¹, and can hide a weak instability.", "A separate calculation of its harmonic spectrum, by frozen waves, found no imaginary mode at its own wavevectors.", "The remaining notes are on the crystal's structure and ground state.", "The crystal lies 32 meV per atom above another structure of this formula, a measured one (COD 1509354) in space group I-42d."]}, "run_times": {"this_property": ["Drawing of randomly displaced supercells: 2 s on 4 vCPUs (Intel Xeon).", "r²SCAN+rVV10 single point, 132 runs: from 8 s (16 atoms, 3×3×3 k-mesh) to 72 s (32 atoms, 3×3×3 k-mesh) on 16 vCPUs, summing to 50 min.", "phono3py and FourPhonon, phonon Boltzmann transport with three-phonon scattering and randomly sampled four-phonon processes, after a fit of force constants to given forces (4 atoms, 3,971 three-phonon q-points): 3.6 min on 16 vCPUs (AMD EPYC).", "Together these used 14 vCPU-hours."]}}